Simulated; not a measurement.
{"formula": "Sr(AsF6)2", "space_group": "I-42d", "property": "relaxed structure and formation energy", "method": {"name": "r²SCAN", "program": "dft", "known_error": "On oxides and halides in our tests, it missed measured formation enthalpies by 0.07 eV per atom and volumes by 1% on average. Its competing phases and elements may have used any of our builds. Put on one zero, their energies agreed within 0.13 meV per atom in nine of ten, but about one magnetic run in fifty ended in another state."}, "notes": ["A learned potential took the relaxation's first steps, and DFT finished it. No distortion of lower symmetry was looked for, except any that an order of spins or orbitals brings, so the crystal may be unstable against one.", "The hull is built from a list of measured and predicted phases of these elements, in the same method. Most of those were relaxed by a learned potential and then loosely by DFT, which in a few left the potential's cell as it was.", "A label such as F1 counts that element's sites, in the structure's order.", "The formation energy is relative to fcc Sr (ferromagnetic in r²SCAN, unlike the real metal; the moments lower that metal by about 8 meV per Sr atom), black As (not its usual form) and F₂ molecules.", "The gap of a halide in r²SCAN is typically 25 to 35% too narrow, by our tests."], "structure": {"cell": {"a": 7.994, "c": 16.248}, "sites": [["Sr", "4a", 0, 0, 0], ["As", "8c", 0, 0, 0.2202], ["F", "16e", 0.0506, 0.1398, 0.8601], ["F", "16e", 0.0553, 0.1456, 0.7087], ["F", "16e", 0.0756, 0.2075, 0.2169]], "relaxed_in": "r²SCAN", "before_relaxation": {"source": "a guess, made by putting other elements into another crystal's structure, and relaxing or resizing it with learned potentials", "space_group": "I-42d", "cell": {"a": 8.031, "c": 16.117}, "sites": [["Sr", "4a", 0, 0, 0], ["As", "8c", 0, 0, 0.2213], ["F", "16e", 0.0489, 0.1402, 0.8595], ["F", "16e", 0.0523, 0.1459, 0.7067], ["F", "16e", 0.0723, 0.2079, 0.2173]]}}, "values": {"formation_energy_eV_per_atom": -2.725, "energy_above_hull_meV_per_atom": 0, "cohesive_energy_eV_per_atom": 3.93, "band_gap_eV": 6.68, "gap_is_direct": true, "least_direct_gap_eV": 6.68, "density_g_per_cm3": 2.98, "volume_Å3_per_atom": 17.31, "magnetic_order": "none", "dimensions_of_bonding": 3, "is_polar": false, "nearest_neighbours_Å": {"As–F": 1.7, "Sr–F": 2.47}, "neighbours": {"Sr": "8 F (4 at 2.47 and 4 at 2.57 Å)", "As": "6 F (2 at 1.70, 2 at 1.76 and 2 at 1.77 Å) [AsF₆ octahedron, angles 85 to 94°]", "F1": "1 As at 1.76 Å and 1 Sr at 2.57 Å", "F2": "1 As at 1.70 Å", "F3": "1 As at 1.77 Å and 1 Sr at 2.47 Å"}, "lowest_mixture_of_other_formulas": [{"formula": "Sr(AsF6)F", "space_group": "P-1", "share_of_atoms": 0.6, "formation_energy_eV_per_atom": -2.992, "structure_is_by_analogy": true}, {"formula": "AsF5", "space_group": "P6_3/mmc", "share_of_atoms": 0.4, "formation_energy_eV_per_atom": -2.216, "structure_is_from": "the Materials Project"}], "energy_above_that_mixture_meV_per_atom": -43}, "notes_on_the_results": {"notes": ["Through its 8 F, Sr shares edges with 2 As, and corners with 4 As. Through its 6 F, As shares an edge with 1 Sr, and corners with 2 Sr.", "Learned potentials relaxed some other structures of this formula and put them higher, and DFT didn't calculate them. The nearest is in space group Pm-3m, and is estimated to lie about 90 meV per atom higher.", "The relaxed crystal is itself among the listed phases, one built by analogy with a form of MnAs₂F₁₂.", "No moments survive from a start with parallel spins.", "The band gap is direct, at Γ. The valence bands are as high at the zone-boundary point k = (0.5, 0, 0.5), to within 0.01 eV. Here k is in the reciprocal axes of the conventional cell."]}, "run_times": {"relaxation_and_ground_state": ["The learned potential PET-MAD, first guess at the structure, which DFT may not use (30 atoms): 13 s on 4 vCPUs (AMD EPYC).", "r²SCAN single point, 2 runs (30 atoms): 26 s (16 k-points, spin-polarised) and 41 s (75 k-points) on 4 vCPUs (AMD EPYC).", "r²SCAN relaxation (30 atoms, 16 k-points, 6 steps): 12 s on 16 vCPUs (AMD EPYC).", "r²SCAN single point with band energies, 2 runs (30 atoms, 16 k-points): 17 s (bands at 21 k-points) and 27 s (bands at 41 k-points) on 16 vCPUs (AMD EPYC).", "Together these used 20 vCPU-minutes."]}}